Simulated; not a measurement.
{"formula": "Ag2Zn3F8", "space_group": "C2/m", "property": "electric field gradients and quadrupole couplings", "method": {"name": "r²SCAN", "program": "dft", "known_error": "In our tests on 74 crystals, 83 quadrupole couplings of various elements lay typically 10% from the measured ones, and within 25% four times in five, though small ones can be far off."}, "notes": ["The gradients are for atoms at rest. Vzz is the tensor's principal value of largest size. A coupling is the size of eQVzz/h, for the isotope's tabulated quadrupole moment Q (Stone, IAEA, INDC(NDS)-0833, 2021). A site's number counts its element's sites in the structure's order.", "The remaining notes are on the crystal's structure and ground state.", "r²SCAN puts Cu's and Ag's filled d levels too high, so such a compound's gap is typically 1 to 2 eV too narrow, and can close."], "structure": {"cell": {"a": 10.942, "b": 6.244, "c": 5.277, "beta": 92.03}, "sites": [["Ag", "4i", 0.2786, 0, 0.9839], ["Zn", "2a", 0, 0, 0], ["Zn", "4h", 0, 0.2585, 0.5], ["F", "4i", 0.0974, 0, 0.6749], ["F", "4i", 0.3969, 0, 0.3633], ["F", "8j", 0.0988, 0.223, 0.1886]], "relaxed_in": "r²SCAN", "starting_structure": "a calculated one from the Alexandria database"}, "values": {"sites": {"Ag": {"Vzz_1e21_V_per_m2": 3.4, "asymmetry": 0.53}, "Zn1": {"Vzz_1e21_V_per_m2": 3.28, "asymmetry": 0.41, "Vzz_axis": "at 76° to its shortest bond (to F)", "isotope": "67Zn", "quadrupole_coupling_size_MHz": 9.66, "highest_NQR_line_MHz": 2.81}, "Zn2": {"Vzz_1e21_V_per_m2": 2.21, "asymmetry": 0.41, "Vzz_axis": "at 49° to its shortest bond (to F)", "isotope": "67Zn", "quadrupole_coupling_size_MHz": 6.51, "highest_NQR_line_MHz": 1.9}, "F1": {"Vzz_1e21_V_per_m2": -2.53, "asymmetry": 0.73}, "F2": {"Vzz_1e21_V_per_m2": -7.29, "asymmetry": 0.06}, "F3": {"Vzz_1e21_V_per_m2": -7.22, "asymmetry": 0.3}}}, "ground_state": {"method": "r²SCAN", "program": "dft", "energy_above_hull_meV_per_atom": 57, "magnetic_order": "none"}, "run_times": {"this_property": ["r²SCAN single point with electric field gradients (13 atoms, 216 k-points): 22 s on 4 vCPUs (AMD EPYC)."]}}